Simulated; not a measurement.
{"formula": "Pb4(BO3)2(SO4)", "space_group": "P2_1/c", "property": "orbital make-up of the electronic states", "method": {"name": "r²SCAN, with Löwdin's projections of the states", "program": "our DFT code", "known_error": "In our tests on 61 crystals, our DFT code and VASP agreed within 0.05 eV on a centre and 1 point on a share nine times in ten, but another choice of orbitals often changes a share by 10 to 60% of itself, and typically moves a centre by 0.1 eV, or by 0.3 for an early metal's d and 0.7 for a metal's p."}, "notes": ["Our DFT code projects the states on free atoms' orbitals, made orthogonal by Löwdin's method, and our own script averages over energy, so counts and shares are approximate.", "A shell's centre is the mean energy of the middle 80% of its filled states, over all its element's atoms, and its marks are the means around their 10% and 90% points. Its count includes its share of the bonds, so a formally empty shell has one too.", "What a shell has below the lowest energy that is counted, as in the 2s bands of N, O and F, is left out, so its count can be short.", "Energies are from the valence-band top, and states are counted down to −12 eV, or −17 for Pb 6s. A shell may have gaps between its marks, so its centre is a mean and needn't be a level. Weight in a distant band can pull a mark far out, and the centre too.", "The shares of the highest filled and the lowest empty state are means over any states that are degenerate with them. Those within 0.3 eV can differ, since a flatter band nearby can outweigh that state.", "The rest of the states lies in shells that aren't named, such as most elements' outer s, or in no orbital, as between the atoms.", "These states are calculated without spin–orbit coupling, which would split Pb 6p.", "The remaining notes are on the crystal's structure and ground state.", "The gap in r²SCAN is typically 20 to 30% too narrow, by our tests.", "With spin–orbit coupling a gap in r²SCAN is usually too narrow, so it needn't be nearer the real one than the gap without."], "caution": "The crystal's structure or ground state is in some doubt; see the notes after the results.", "structure": {"cell": {"a": 6.983, "b": 15.913, "c": 9.572, "beta": 109.64}, "sites": [["Pb", "4e", 0.0023, 0.1816, 0.4241], ["Pb", "4e", 0.138, 0.062, 0.7944], ["Pb", "4e", 0.35, 0.0682, 0.2014], ["Pb", "4e", 0.4535, 0.6718, 0.9118], ["B", "4e", 0.2044, 0.2447, 0.2267], ["B", "4e", 0.267, 0.5025, 1.0003], ["S", "4e", 0.289, 0.6326, 0.5109], ["O", "4e", 0.0594, 0.2015, 0.7439], ["O", "4e", 0.0925, 0.5961, 0.5051], ["O", "4e", 0.1819, 0.5095, 0.8475], ["O", "4e", 0.2316, 0.0676, 0.5736], ["O", "4e", 0.257, 0.2445, 0.1014], ["O", "4e", 0.2835, 0.1828, 0.3337], ["O", "4e", 0.2983, 0.7236, 0.5514], ["O", "4e", 0.3173, 0.624, 0.3649], ["O", "4e", 0.3904, 0.5667, 0.0764], ["O", "4e", 0.4569, 0.5898, 0.6287]], "relaxed_in": "r²SCAN", "starting_structure": "a measured one from the Crystallography Open Database"}, "values": {"filled_shells": {"Pb 6s": {"electrons_per_atom": 1.9, "centre_eV": -5.37, "lower_mark_eV": -7.8, "upper_mark_eV": -0.7}, "Pb 6p": {"electrons_per_atom": 0.9, "centre_eV": -3.29, "lower_mark_eV": -6.7, "upper_mark_eV": -0.8}, "B 2p": {"electrons_per_atom": 1.0, "centre_eV": -4.48, "lower_mark_eV": -6.7, "upper_mark_eV": -2.8}, "S 3p": {"electrons_per_atom": 1.2, "centre_eV": -6.63, "lower_mark_eV": -7.5, "upper_mark_eV": -4.7}, "O 2p": {"electrons_per_atom": 4.9, "centre_eV": -3.11, "lower_mark_eV": -6.8, "upper_mark_eV": -0.8}}, "shares_within_0.3_eV_of_the_valence_band_top_percent": {"O 2p": 72, "Pb 6s": 20, "Pb 6p": 7, "the rest": 2}, "shares_within_0.3_eV_of_the_conduction_band_bottom_percent": {"Pb 6p": 74, "O 2p": 7, "Pb 6s": 2, "B 2p": 1, "S 3p": 1, "the rest": 15}, "shares_of_the_highest_filled_state_percent": {"O 2p": 70, "Pb 6s": 22, "Pb 6p": 6, "the rest": 1}, "shares_of_the_lowest_empty_state_percent": {"Pb 6p": 74, "O 2p": 7, "Pb 6s": 2, "B 2p": 1, "S 3p": 1, "the rest": 16}}, "ground_state": {"method": "r²SCAN", "program": "our DFT code", "energy_above_hull_meV_per_atom": 2, "magnetic_order": "none"}, "notes_on_the_results": {"notes": ["The remaining notes are on the crystal's structure and ground state.", "The ground state's band edges weren't searched for again with spin–orbit coupling, so its gap with that may be too wide."]}, "run_times": {"this_property": ["Our DFT code, r²SCAN single point with density of states (68 atoms, 36 k-points, 216-point k-mesh for the density of states): 11 min on 16 vCPUs (Intel Xeon)."]}}